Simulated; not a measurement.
{"formula": "SrMn3(CO3)4", "space_group": "R32", "property": "magnetic ground state among collinear orders", "method": {"name": "r²SCAN+U (U = 1.7 eV on Mn)", "program": "dft", "known_error": "On oxides and halides with a U in our tests, it told rightly whether a magnet has a net moment or is an antiferromagnet in 158 of 184, missed measured ordered moments by 0.3 μB on average, and gave an order to 10 of 11 that really have none. Its competing phases and elements may have used one too. Put on one zero, their energies agreed within 0.13 meV per atom in nine of ten, but about one magnetic run in fifty ended in another state."}, "notes": ["The moments are spins alone, and a site's is that within a sphere whose radius is about 0.4 of its atom's shortest bond.", "In our tests on oxides of divalent Mn or Ni, the gap in r²SCAN with a U was mostly too narrow, by up to 1.8 eV."], "caution": "Some of these results are doubtful; see the notes after them.", "structure": {"cell": {"a": 9.816, "c": 8.2}, "sites": [["Sr", "3a", 0, 0, 0], ["Mn", "9d", 0.5389, 0, 0], ["C", "3b", 0, 0, 0.5], ["C", "9e", 0.4577, 0, 0.5], ["O", "9e", 0.5896, 0, 0.5], ["O", "9e", 0.8688, 0, 0.5], ["O", "18f", 0.0043, 0.207, 0.1828]], "relaxed_in": "r²SCAN+U (U = 1.7 eV on Mn)", "starting_structure": "a calculated one from the Alexandria database"}, "values": {"magnetic_order": "antiferromagnetic", "kind_of_order_is_decided_in_this_method": true, "net_moment_μB_per_formula_unit": 0.0, "site_moments_μB": {"Mn": [4.24, -4.24]}, "list_of_orders": [{"order": "the ground state's order (spins opposed in none of the Mn–Mn pairs at 3.49 Å and 2/3 at 4.44 Å)", "energy_meV_per_magnetic_atom": -3.8}, {"order": "spins opposed in 1/3 of the Mn–Mn pairs at 3.49 Å and 1/3 at 4.44 Å", "energy_meV_per_magnetic_atom": -3.5}, {"order": "spins opposed in 1/3 of the Mn–Mn pairs at 3.49 Å and all at 4.44 Å", "energy_meV_per_magnetic_atom": -2.8}, {"order": "spins opposed in 2/3 of the Mn–Mn pairs at 3.49 Å and none at 4.44 Å", "energy_meV_per_magnetic_atom": -2.0}, {"order": "spins opposed in all of the Mn–Mn pairs at 3.49 Å and all at 4.44 Å", "energy_meV_per_magnetic_atom": -1.2}, {"order": "parallel spins", "energy_meV_per_magnetic_atom": 0}]}, "ground_state": {"method": "r²SCAN+U", "program": "dft", "energy_above_hull_meV_per_atom": 20}, "notes_on_the_results": {"notes": ["By their coarse meshes of k-points, the list's energies can be several meV off.", "Spins are parallel out to 3.49 Å, and opposed in 2/3 of the Mn–Mn pairs at 4.44 Å and in 2/3 at 4.95 Å. The spins form (110) layers 1.9 to 3.0 Å apart, two up and two down.", "This is the lowest state found from eight collinear starts. The list's distances and energies, per Mn, are from rougher runs with fewer k-points, on the structure relaxed from parallel spins. With the full k-points, and relaxed only where that promised a gain, this state lies 3.8 meV per Mn below parallel spins. Relaxing this order promised next to no gain, so its structure is the one to which the parallel start relaxed. The list leaves out further states, from −1.2 up."]}}